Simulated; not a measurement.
{"formula": "ZrSnS3", "space_group": "Pnma", "property": "the optical frequencies, with the atoms that move in each", "method": {"name": "lattice dynamics at Γ, starting from the crystal as relaxed in r²SCAN+D3", "program": "our DFT code", "run_in": "r²SCAN+D3", "as_run": ["Our DFT code calculated the vibrations at Γ by perturbation theory in r²SCAN+D3, for the relaxed crystal."], "in_general": "The harmonic frequencies at the zone centre of the primitive cell are calculated in the ground state's own method and magnetic order, for a metal or an insulator. They leave out the longitudinal shift, anharmonicity and the rest of the zone, so they can't show that a crystal is stable. Against 15 or more crystals' measurements, r²SCAN's and HSE06's highest frequency was typically 2 or 3% off, more if soft. Our DFT code gives the force constants, or VASP the forces on displaced atoms, from which our own scripts take them. The scripts impose the crystal's symmetry and the acoustic sum rule, and find the modes."}, "notes": ["Our DFT code calculated the vibrations at Γ by perturbation theory in r²SCAN+D3, for the relaxed crystal."], "structure": {"cell": {"a": 9.307, "b": 3.726, "c": 13.804}, "sites": [["Zr", "4c", 0.1623, 0.25, 0.0482], ["Sn", "4c", 0.045, 0.25, 0.6715], ["S", "4c", 0.011, 0.25, 0.8921], ["S", "4c", 0.1704, 0.25, 0.4926], ["S", "4c", 0.2719, 0.25, 0.2167]], "relaxed_in": "r²SCAN+D3", "starting_structure": "a measured one from the Crystallography Open Database"}, "values": {"lowest_optical_vibration_at_Γ_in_cm⁻¹": 33, "highest_vibration_at_Γ_without_the_longitudinal_shift_in_cm⁻¹": 338}, "notes_on_the_results": {"notes": ["Optical vibrations at Γ in cm⁻¹, each with the element that has the largest share of its kinetic energy: 33 (41% Sn), 35 (42% Sn), 39 (89% Sn), 43 (86% Sn), 51 (75% Sn), 52 (81% Sn), 55 (77% Sn), 58 (48% Sn), 65 (59% Sn), 67 (63% Zr), 71 (46% Sn), 73 (47% Sn), 75 (57% Zr), 77 (55% Zr), 83 (78% Zr), 84 (79% Zr), 86 (76% Sn), 118 (43% Sn), 120 (47% Sn), 160 (46% Zr), 162 (57% Zr), 172 (71% S), 173 (68% S), 187 (88% S), 194 (83% S), 195 (88% S), 195 (86% S), 202 (85% S), 212 (87% S), 225 (90% S), 226 (90% S), 227 (89% S), 229 (90% S), 241 (75% S), 241 (99% S), 242 (99% S), 246 (73% S), 251 (99% S), 251 (99% S), 257 (89% S), 262 (83% S), 266 (84% S), 266 (81% S), 268 (97% S), 285 (98% S), 290 (75% S), 290 (80% S), 296 (75% S), 305 (84% S), 307 (59% S), 312 (76% S), 317 (92% S), 325 (98% S), 326 (93% S), 331 (93% S), 338 (68% S), 338 (75% S). In a polar crystal these are the transverse frequencies.", "Each element's frequency in cm⁻¹, if one of its atoms moved in every primitive cell, all in step, with the other atoms held, as a root mean square over sites and directions: Zr 170, Sn 108 and S 244. That leaves out the forces between an atom and its own copies, the nearest 3.7 Å away, so an atom that moved alone could be far faster. The root mean square of all the frequencies at Γ, with the three acoustic ones as zero, is 209 cm⁻¹."]}, "run_times": {"this_calculation": ["Our DFT code, r²SCAN+D3 DFPT Γ-point phonons with their ground state, 2 runs (20 atoms): 94 s (60 k-points) and 3.9 min (198 k-points) on 16 vCPUs (Intel Xeon)."]}}